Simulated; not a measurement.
{"formula": "TlAmMo2O8", "space_group": "P4/nnc", "property": "effective masses", "method": {"name": "r²SCAN without spin–orbit coupling or phonons, as the bare bands' conductivity masses, averaged over each edge's carriers at 300 K", "program": "The DFT code and BoltzTraP2 26.3.1"}, "notes": ["A carrier's mass is the harmonic mean over directions.", "The distance to the next band is the least at one k-point, among the states within 0.1 eV of the edge.", "A density-of-states mass is that of one band with both spins which would hold as many carriers.", "The moments are held in their order, which a real crystal may have lost at 300 K. Another order, even of nearly the same energy, can halve or double a heavy mass.", "Values are capped at 50 mₑ. A heavier mass is only rough, and the interpolation's noise can make it far too light.", "In reality an actinide's 5f bands are much changed by spin–orbit coupling and by correlation, which are left out, so the figures for any edge that is made of them are only a rough guide.", "Coordinates of k are in the reciprocal axes of the conventional cell.", "The remaining notes are on the crystal's structure and ground state.", "Nearly all the compounds of Am from which the hull is built are copies of like elements' compounds, so a missing competing phase is likelier than usual.", "A partly filled 5f shell has several states in r²SCAN, and a calculation can end in one that is up to 0.1 eV per atom above the lowest, with another gap and another ranking of the magnetic orders. In our tests against measurement, r²SCAN bound trivalent americium too weakly, by about 0.8 eV for each Am atom, and tetravalent by 0.4. So it can make americium divalent where it really isn't.", "The ground state's moments on americium are the spins alone, without the orbital moments that spin–orbit coupling brings. In trivalent americium, the usual kind, the orbital moment cancels the spin, so americium may really have no moment.", "r²SCAN puts the filled 5f levels of americium too high and the empty ones too low, so the real gap may be much wider than r²SCAN's, as it was by 1.5 to 2 eV in our tests of three dioxides.", "The ground state's two gaps alone don't show whether spin–orbit coupling has inverted the bands.", "With spin–orbit coupling a gap in r²SCAN is usually too narrow, unless the bands are inverted, so it needn't be nearer the real one than the gap without.", "r²SCAN can choose the wrong magnetic order, or give one to a crystal that really has none."], "caution": "Some of these results are doubtful; see the notes after them.", "structure": {"origin_choice": 2, "cell": {"a": 6.299, "c": 9.544}, "sites": [["Tl", "2a", 0.25, 0.25, 0.25], ["Am", "2b", 0.25, 0.25, 0.75], ["Mo", "4d", 0.25, 0.75, 0], ["O", "16k", 0.0549, 0.6375, 0.111]], "relaxed_in": "r²SCAN", "starting_structure": "a guess, made by putting other elements into another crystal's structure, with its cell estimated from like compounds, by learned potentials and a fit to DFT's volumes"}, "values": {"electron_mass_mₑ": 2.7, "electron_masses_by_direction_mₑ": {"in the ab plane": 3.1, "along c": 2.1}, "electron_density_of_states_mass_mₑ": 1.7, "effective_density_of_conduction_states_at_300_K_per_cm3": 5.5e+19, "conduction_bottom_at": "Γ", "distance_to_the_next_conduction_band_of_its_spin_eV": 0.18, "distance_to_the_conduction_bottom_of_the_other_spin_eV": 1.58, "hole_mass_mₑ": "over 50", "hole_masses_by_direction_mₑ": {"in the ab plane": "over 50", "along c": 50}, "hole_density_of_states_mass_mₑ": 25, "effective_density_of_valence_states_at_300_K_per_cm3": 3.1e+21, "valence_top_at": "near k = (0.5, 0.2, 0.5)", "distance_to_the_next_valence_band_of_its_spin_eV": 0.0, "distance_to_the_valence_top_of_the_other_spin_eV": 1.77}, "ground_state": {"method": "r²SCAN", "program": "dft", "energy_above_hull_meV_per_atom": 0, "magnetic_order": "ferromagnetic", "kind_of_order_is_decided_in_this_method": false}, "notes_on_the_results": {"notes": ["Spin–orbit coupling, which is left out, takes much of r²SCAN's gap, so the real masses may be far from these, and even several times lighter.", "The valence band comes within 0.02 eV of its top at Γ too.", "Holes, whose edge lies at a point near k = (0.5, 0.2, 0.5): 55 mₑ in the ab plane and 49.6 along c, with a harmonic mean of 53. Their band comes within 0.02 eV of that edge at Γ, where the gap counts as direct. Their density-of-states mass, that of one band with both spins which would hold as many carriers as all their valleys do, is 25.0 mₑ. At the edge's own wavevector, the next band of its spin lies 0.04 eV lower. Among the states within 0.1 eV of the edge, that vertical distance falls to zero. The other spin's edge lies about 1.77 eV lower.", "HSE06 puts a band edge in another valley, so the masses may differ from these.", "The gap of these bands, 0.57 eV, is well under HSE06's, 3.12, so their edges may be other states than the real ones, or have other shapes.", "The remaining notes are on the crystal's structure and ground state.", "The magnetic order is undecided, since the lowest states are too close to rank with confidence.", "The gap depends on the order: in r²SCAN and on the same k-points, another state, with opposed spins and no net moment, has a gap that is 0.14 eV wider."], "on_the_method": {"known_error": "We have no test on magnets or on bands as narrow as its holes', whose masses depend strongly on the functional, and whose real carriers often hop as small polarons."}}, "run_times": {"this_property": ["r²SCAN single point with band energies, 6 runs (24 atoms, 128 k-points, spin-polarised): from 45 s (bands at 1 k-point) to 3.8 min (bands at 320 k-points) on 16 vCPUs, summing to 9.6 min.", "BoltzTraP2, band interpolation and Boltzmann transport (24 atoms, 8 bands, 140 irreducible k-points): 6 s on 4 vCPUs (AMD EPYC).", "Together these used 2.6 vCPU-hours."]}}